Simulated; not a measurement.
{"formula": "La3AgGeS7", "space_group": "P6_3", "property": "dielectric response", "method": {"name": "r²SCAN perturbation theory, at 0 K", "program": "dft"}, "notes": ["The indices and the reflectance, at normal incidence, hold well below the gap and above the vibrations, and the polarisability is by Clausius and Mossotti's relation. A single permittivity is a mean over directions, and the single index and the reflectance follow from the mean electronic permittivity. The principal indices are listed lowest first, and the birefringence is their spread.", "Tensors have x along a and y in the plane of a and b, and a Born tensor is that of the atom at its site's listed position, with a row for each direction of the field. An element's sites are numbered in the structure's order.", "The listed frequencies are harmonic, at Γ and transverse, with each degenerate set given once. Stability away from Γ wasn't calculated.", "The static permittivity is for a cell that keeps its shape, so it leaves out any part from a piezoelectric strain.", "The remaining notes are on the crystal's structure and ground state.", "r²SCAN puts Cu's and Ag's filled d levels too high, so such a compound's gap is typically 0.6 to 1.1 eV too narrow, and can close."], "caution": "Some of these results are doubtful; see the notes after them.", "values": {"static_permittivity": 15.5, "electronic_permittivity": 6.7, "ionic_permittivity": 8.78, "refractive_index": 2.59, "principal_refractive_indices": [2.584, 2.59, 2.59], "birefringence": 0.007, "reflectance_below_the_gap": 0.196, "electronic_polarisability_Å3_per_formula_unit": 43.9, "static_permittivity_tensor": [[15.0, 0, 0], [0, 15.0, 0], [0, 0, 16.4]], "electronic_permittivity_tensor": [[6.71, 0, 0], [0, 6.71, 0], [0, 0, 6.67]], "born_charges_e": [{"site": "Ag", "mean": 0.54, "tensor": [[0.49, -0.01, 0], [0.01, 0.49, 0], [0, 0, 0.62]]}, {"site": "La", "mean": 4.21, "tensor": [[3.62, -0.12, -0.41], [-0.04, 4.88, -0.6], [-0.25, -0.1, 4.12]]}, {"site": "Ge", "mean": 2.95, "tensor": [[2.76, 0.18, 0], [-0.18, 2.76, 0], [0, 0, 3.33]]}, {"site": "S1", "mean": -2.12, "tensor": [[-1.89, -0.04, 0], [0.04, -1.89, 0], [0, 0, -2.57]]}, {"site": "S2", "mean": -2.45, "tensor": [[-2.83, -0.16, -0.08], [-0.28, -1.71, 0.12], [0.02, 0.12, -2.82]]}, {"site": "S3", "mean": -2.21, "tensor": [[-2.58, 0.12, -0.14], [0.25, -2.28, 0.23], [-0.23, 0.17, -1.76]]}], "infrared_active_frequencies_cm-1": [35, 54, 74, 88, 106, 118, 124, 149, 162, 163, 178, 186, 197, 205, 207, 246, 271, 282, 293, 360, 367, 417], "permittivity_that_each_adds": [0.18, 0.12, 0.03, 0.07, 0.56, 0.21, 1.24, 0.39, 1.35, 0.48, 0.0, 0.39, 0.6, 0.24, 2.18, 0.22, 0.13, 0.03, 0.01, 0.0, 0.25, 0.1], "other_optical_frequencies_cm-1": [77, 85, 85, 91, 92, 102, 112, 122, 125, 144, 164, 186, 195, 206, 211, 219, 225, 253, 259, 270, 292, 360, 380, 419], "highest_polar_longitudinal_frequency_cm-1": 430}, "structure": {"cell": {"a": 10.502, "c": 5.877}, "sites": [["Ag", "2a", 0, 0, 0], ["La", "6c", 0.1238, 0.359, 0.0424], ["Ge", "2b", "1/3", "2/3", 0.6284], ["S", "2b", "1/3", "2/3", 0.2566], ["S", "6c", 0.0908, 0.2646, 0.5275], ["S", "6c", 0.1114, 0.5892, 0.7787]], "relaxed_in": "r²SCAN", "starting_structure": "a calculated one from the Materials Project"}, "ground_state": {"method": "r²SCAN", "program": "dft", "energy_above_hull_meV_per_atom": 0, "magnetic_order": "none"}, "notes_on_the_results": {"notes": ["The k-mesh may be coarse for the vibrations. It wasn't refined further, since a small error in their forces would change the static permittivity by under 4%.", "Of the 8.78 that the ions add to the mean permittivity, 2.18 comes from the vibration at 207 cm⁻¹ (kinetic energy 84% S), 1.35 from that at 162 cm⁻¹ (70% S and 27% La) and 1.24 from that at 124 cm⁻¹ (59% La, 17% S, 12% Ag and 12% Ge). The lowest vibration that adds 0.1 or more is at 35 cm⁻¹ (84% Ag and 11% La), and adds 0.18. The polar vibrations' mean frequency, weighted by what each adds and taken over inverse squares, is 128 cm⁻¹.", "The lowest optical vibration's kinetic energy is 84% Ag and 11% La, and the highest one's 71% S and 29% Ge."], "on_the_method": {"known_error": "In our tests against measurements, in r²SCAN, electronic permittivities over 5, in transition metals' compounds, were typically 16% too high (12 crystals), and static ones under 20 in those compounds were 13% off (10, mostly measured at room temperature)."}}, "run_times": {"this_property": ["r²SCAN DFPT Γ-point phonons, permittivity and Born charges with their ground state (24 atoms, 45 k-points, further k-points of its own for the field's response): 3.4 min on 16 vCPUs (AMD EPYC)."]}}